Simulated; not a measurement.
{"formula": "TlHgScBr6", "space_group": "P312", "property": "band gap", "method": {"name": "HSE06, without phonons or spin–orbit coupling, but for the values that name the coupling", "program": "dft", "known_error": "In our tests on 150 semiconductors to which it gave 1 to 4 eV, HSE06 missed the measured gap by 0.3 eV on average, and was up to about 1 eV too narrow in ionic ones."}, "notes": ["HSE06's band edges were sought on its k-mesh, at points where the ground state's bands lie at or near their edges, and where its own levels pointed to a narrower gap. So a place that symmetry doesn't fix is usually taken from those bands, and is only rough.", "The change that spin–orbit coupling makes to the gap is from HSE06 made self-consistent with it.", "In our tests on five halides of Tl or Pb, HSE06's gap with the coupling was 0.4 to 1.0 eV narrower than the measured one.", "Coordinates of k are in the reciprocal axes of the conventional cell."], "structure": {"cell": {"a": 7.092, "c": 6.895}, "sites": [["Tl", "1a", 0, 0, 0], ["Hg", "1d", "1/3", "2/3", 0.5], ["Sc", "1f", "2/3", "1/3", 0.5], ["Br", "6l", 0.3826, 0.0165, 0.2713]], "relaxed_in": "r²SCAN+rVV10", "starting_structure": "a calculated one from the Alexandria database"}, "values": {"band_gap_eV": 2.68, "gap_type": "indirect", "valence_top_at": "near k = (0.33, 0.33, 0.11)", "conduction_bottom_at": "A", "least_direct_gap_eV": 2.84, "least_direct_gap_at": "A", "band_gap_with_spin_orbit_eV": 2.6, "least_direct_gap_with_spin_orbit_eV": 2.79}, "ground_state": {"method": "r²SCAN+rVV10", "program": "dft", "energy_above_hull_meV_per_atom": 50, "band_gap_eV": 2.03, "band_gap_with_spin_orbit_eV": 1.95, "magnetic_order": "none"}, "run_times": {"this_property": ["HSE06 single point with band energies, 2 runs (9 atoms): 21 s (3×3×3 k-mesh, bands at 2 k-points) and 23 s (4×4×4 k-mesh, bands at 3 k-points) on 16 vCPUs.", "HSE06+SOC single point with band energies (9 atoms, 3×3×3 k-mesh, bands at 2 k-points): 2.1 min on 16 vCPUs (AMD EPYC).", "Together these used 46 vCPU-minutes."]}}